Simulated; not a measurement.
{"formula": "V2Ru5Rh", "space_group": "I4/mmm", "property": "magnetic ground state among collinear orders", "method": {"name": "r²SCAN", "program": "dft", "known_error": "On metals of V to Ni other than oxides and halides in our tests, it told rightly whether a magnet has a net moment or is an antiferromagnet in 82 of 96, made strong magnets' net moments 14% too large on average, and gave moments to 13 of 22 that have no magnetic order. Its competing phases and elements may have used any of our builds. Put on one zero, their energies agreed within 0.13 meV per atom in nine of ten, but about one magnetic run in fifty ended in another state."}, "structure": {"cell": {"a": 5.333, "c": 7.561}, "sites": [["V", "4c", 0, 0.5, 0], ["Ru", "2a", 0, 0, 0], ["Ru", "8f", 0.25, 0.25, 0.25], ["Rh", "2b", 0, 0, 0.5]], "relaxed_in": "r²SCAN", "starting_structure": "a calculated one from the Alexandria database"}, "values": {"magnetic_order": "none", "kind_of_order_is_decided_in_this_method": true, "net_moment_μB_per_formula_unit": 0.0}, "ground_state": {"method": "r²SCAN", "program": "dft", "energy_above_hull_meV_per_atom": 85}, "notes_on_the_results": {"notes": ["No lower state came from starting with parallel or opposed spins."]}}